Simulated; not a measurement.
{"material": "ZnO/Mg₀.₁₂₅Zn₀.₈₇₅O on In₀.₁₂₅Ga₀.₈₇₅N(0001)", "family": "junctions of wurtzite nitrides and oxides", "design": {"substrate": "In0.125Ga0.875N", "face": "0001", "first": "ZnO", "second": "Mg0.125Zn0.875O"}, "junction": "ZnO/Mg₀.₁₂₅Zn₀.₈₇₅O on In₀.₁₂₅Ga₀.₈₇₅N(0001)", "substrate": "In0.125Ga0.875N", "face": "0001", "method": "VASP. Each layer is strained to the substrate's lattice and relaxed in r²SCAN+rVV10. Its band edges are HSE06's, plus the shift that spin–orbit coupling gives the valence edge in r²SCAN. A superlattice of the two, relaxed in r²SCAN, lines them up. An alloy's conduction edge is the centre of its lowest unfolded valley.", "check_against_measurements": {"summary": "Against ten measured wurtzite junctions, all with GaN or ZnO as one side, changes in the barrier for holes were worse than predicting none. That comes from ScAlN on GaN, which missed a second-hand value (Jin et al., 2020, as quoted by Lonergan et al., 2026) by 0.79 eV. Our DFT code gives the same barrier within 0.01, and the cause is unchecked. Scandium was left out of these rules after that was seen. The other nine missed by 0.07 on average, where their measured barriers average only 0.11 and none is over 0.25, so they miss the bar too. Of four barriers for electrons, two came out at about half the measured value, and one at over twice it. Larger barriers are unchecked, and the gaps weren't scored.", "properties": {"barrier for electrons": {"bar": "missed, with only four measured junctions against the six needed, which were 0.18 eV off on barriers that average 0.33", "least_change_taken_as_resolved": "0.35 eV"}, "barrier for holes": {"bar": "missed, with an error in a change of 0.25 eV, or 0.09 without one junction with scandium, where predicting no change has 0.17 and the bar is half of that", "least_change_taken_as_resolved": "0.35 eV"}}, "failed": {"barrier for holes, counting one junction with scandium, which was then left out of the family": "an error in a change of 0.25 eV, against a bar of 0.09 and 0.17 for predicting no change"}}, "limits": "The atoms are at rest and the interfaces abrupt. Each layer is taken as coherent and uniform, whether or not it could be grown so. This method's gaps are mostly too small, by up to about 0.3 eV in cubic III–V compounds, 0.5 in cubic II–VI ones and 0.9 in ZnO, so it can close a narrow gap that is really open. On this polar face the layers' polarisation gives them fields. The barriers are the steps at the interfaces, without those. An alloy's small cell can split its top valence bands without any strain, which lifts its valence edge. The small cell also mixes the valleys, so the conduction edge can lie 0.3 eV above the cell's lowest level, and is then uncertain by about 0.1. The line-up is the mean over two cuts of the alloy's cell, of which the first is shown.", "definition": "A barrier is the step in energy that a carrier meets in passing from the first layer into the second, as the mean of the superlattice's two interfaces. For electrons it is the second layer's conduction edge less the first's, and for holes the first layer's valence edge less the second's.", "barriers_eV": {"HSE06": {"electrons": 0.168, "holes": 0.101}, "HSE06 with spin–orbit coupling": {"electrons": 0.168, "holes": 0.103}}, "alignment_as_calculated": "of type I, with both carriers in the first layer, though its smaller barrier is near enough to zero for the method's error to change the type", "fields_along_0001_in_the_superlattices_layers_MV_per_cm": [-0.4, 0.4], "first_layer": {"material": "ZnO", "cell": "four atoms", "unstrained_a_by_Vegards_law_A": 3.228, "mean_strain_in_plane_percent": -0.03, "strain_along_growth_axis_percent": 0.01, "mean_tensile_stress_in_plane_GPa": -0.2, "mean_bond_lengths_A": {"Zn–O": 1.969}, "band_gap_eV": {"HSE06": 2.491, "HSE06 with spin–orbit coupling": 2.471}, "HSE06_valleys_above_conduction_edge_eV": {"Γ": [0.0], "U": [4.82, 4.82, 4.82], "M": [5.35, 5.35, 5.35], "K": [6.85]}, "r2SCAN_splitting_of_top_two_valence_bands_eV": 0.035, "structure_before_relaxing": {"cell_A": [[3.227, 0.0, 0.0], [-1.614, 2.795, 0.0], [0.0, 0.0, 5.215]], "symbols": ["Zn", "O", "Zn", "O"], "positions_A": [[-0.0, 1.863, 1.304], [-0.0, 1.863, 3.259], [1.614, 0.932, 3.911], [1.614, 0.932, 0.652]]}, "structure_after_relaxing": {"cell_A": [[3.227, 0.0, 0.0], [-1.614, 2.795, 0.0], [0.0, 0.0, 5.215]], "symbols": ["Zn", "O", "Zn", "O"], "positions_A": [[0.0, 1.863, 1.294], [-0.0, 1.863, 3.269], [1.613, 0.932, 3.901], [1.614, 0.932, 0.662]]}}, "second_layer": {"material": "Mg0.125Zn0.875O", "cell": "one special quasirandom structure of 32 atoms", "unstrained_a_by_Vegards_law_A": 3.229, "mean_strain_in_plane_percent": -0.06, "strain_along_growth_axis_percent": -0.11, "mean_tensile_stress_in_plane_GPa": -0.4, "mean_bond_lengths_A": {"Mg–O": 1.957, "Zn–O": 1.97}, "band_gap_eV": {"HSE06": 2.76, "HSE06 with spin–orbit coupling": 2.742}, "HSE06_valleys_above_conduction_edge_eV": {"Γ": [0.0], "U": [4.67, 4.68, 4.67], "M": [5.26, 5.26, 5.26], "K": [6.53]}, "r2SCAN_splitting_of_top_two_valence_bands_by_strain_and_the_cells_low_symmetry_eV": 0.035, "structure_before_relaxing": {"cell_A": [[6.454, 0.0, 0.0], [-3.227, 5.589, 0.0], [0.0, 0.0, 10.428]], "symbols": ["Mg", "O", "Zn", "O", "Zn", "O", "Zn", "O", "Zn", "O", "Mg", "O", "Zn", "O", "Zn", "O", "Zn", "O", "Zn", "O", "Zn", "O", "Zn", "O", "Zn", "O", "Zn", "O", "Zn", "O", "Zn", "O"], "positions_A": [[-0.0, 1.863, 1.303], [-0.0, 1.863, 3.259], [1.614, 0.932, 3.91], [1.614, 0.932, 0.652], [-0.0, 1.863, 6.517], [-0.0, 1.863, 8.473], [1.614, 0.932, 9.124], [1.614, 0.932, 5.866], [-1.614, 4.658, 1.303], [-1.614, 4.658, 3.259], [-0.0, 3.726, 3.91], [-0.0, 3.726, 0.652], [-1.614, 4.658, 6.517], [-1.614, 4.658, 8.473], [-0.0, 3.726, 9.124], [-0.0, 3.726, 5.866], [3.227, 1.863, 1.303], [3.227, 1.863, 3.259], [4.84, 0.932, 3.91], [4.84, 0.932, 0.652], [3.227, 1.863, 6.517], [3.227, 1.863, 8.473], [4.84, 0.932, 9.124], [4.84, 0.932, 5.866], [1.614, 4.658, 1.303], [1.614, 4.658, 3.259], [3.227, 3.726, 3.91], [3.227, 3.726, 0.652], [1.614, 4.658, 6.517], [1.614, 4.658, 8.473], [3.227, 3.726, 9.124], [3.227, 3.726, 5.866]]}, "structure_after_relaxing": {"cell_A": [[6.454, 0.0, 0.0], [-3.227, 5.589, 0.0], [0.0, 0.0, 10.412]], "symbols": ["Mg", "O", "Zn", "O", "Zn", "O", "Zn", "O", "Zn", "O", "Mg", "O", "Zn", "O", "Zn", "O", "Zn", "O", "Zn", "O", "Zn", "O", "Zn", "O", "Zn", "O", "Zn", "O", "Zn", "O", "Zn", "O"], "positions_A": [[-0.0, 1.86, 1.275], [-0.0, 1.882, 3.24], [1.595, 0.937, 3.891], [1.607, 0.935, 0.662], [0.0, 1.873, 6.512], [0.0, 1.862, 8.488], [1.62, 0.922, 9.101], [1.608, 0.932, 5.87], [-1.613, 4.666, 1.291], [-1.606, 4.66, 3.269], [-0.0, 3.729, 3.887], [-0.0, 3.72, 0.676], [-1.61, 4.654, 6.497], [-1.615, 4.65, 8.471], [-0.0, 3.732, 9.111], [0.0, 3.726, 5.851], [3.227, 1.85, 1.292], [3.227, 1.863, 3.271], [4.859, 0.937, 3.892], [4.847, 0.935, 0.662], [3.227, 1.861, 6.489], [3.227, 1.857, 8.466], [4.834, 0.922, 9.1], [4.847, 0.932, 5.87], [1.613, 4.666, 1.291], [1.606, 4.66, 3.269], [3.227, 3.738, 3.885], [3.227, 3.722, 0.666], [1.61, 4.654, 6.497], [1.615, 4.65, 8.471], [3.227, 3.716, 9.103], [3.227, 3.726, 5.866]]}}, "superlattice_before_relaxing": {"cell_A": [[6.454, 0.0, 0.0], [-3.227, 5.589, 0.0], [0.0, 0.0, 31.262]], "symbols": ["Zn", "O", "Zn", "O", "Zn", "O", "Zn", "O", "Zn", "O", "Zn", "O", "Zn", "O", "Zn", "O", "Zn", "O", "Zn", "O", "Zn", "O", "Zn", "O", "Zn", "O", "Zn", "O", "Zn", "O", "Zn", "O", "Zn", "O", "Zn", "O", "Zn", "O", "Zn", "O", "Zn", "O", "Zn", "O", "Zn", "O", "Zn", "O", "Mg", "O", "Zn", "O", "Zn", "O", "Zn", "O", "Zn", "O", "Mg", "O", "Zn", "O", "Zn", "O", "Zn", "O", "Zn", "O", "Zn", "O", "Zn", "O", "Zn", "O", "Zn", "O", "Zn", "O", "Zn", "O", "Mg", "O", "Zn", "O", "Zn", "O", "Mg", "O", "Zn", "O", "Zn", "O", "Zn", "O", "Zn", "O"], "positions_A": [[0.0, 1.863, 1.294], [-0.0, 1.863, 3.269], [1.613, 0.932, 3.901], [1.614, 0.932, 0.662], [0.0, 1.863, 6.509], [-0.0, 1.863, 8.484], [1.613, 0.932, 9.116], [1.614, 0.932, 5.876], [0.0, 1.863, 11.723], [-0.0, 1.863, 13.699], [1.613, 0.932, 14.331], [1.614, 0.932, 11.091], [-1.613, 4.658, 1.294], [-1.614, 4.658, 3.269], [-0.0, 3.726, 3.901], [0.0, 3.726, 0.662], [-1.613, 4.658, 6.509], [-1.614, 4.658, 8.484], [-0.0, 3.726, 9.116], [0.0, 3.726, 5.876], [-1.613, 4.658, 11.723], [-1.614, 4.658, 13.699], [-0.0, 3.726, 14.331], [0.0, 3.726, 11.091], [3.227, 1.863, 1.294], [3.227, 1.863, 3.269], [4.84, 0.932, 3.901], [4.841, 0.932, 0.662], [3.227, 1.863, 6.509], [3.227, 1.863, 8.484], [4.84, 0.932, 9.116], [4.841, 0.932, 5.876], [3.227, 1.863, 11.723], [3.227, 1.863, 13.699], [4.84, 0.932, 14.331], [4.841, 0.932, 11.091], [1.614, 4.658, 1.294], [1.613, 4.658, 3.269], [3.227, 3.726, 3.901], [3.227, 3.726, 0.662], [1.614, 4.658, 6.509], [1.613, 4.658, 8.484], [3.227, 3.726, 9.116], [3.227, 3.726, 5.876], [1.614, 4.658, 11.723], [1.613, 4.658, 13.699], [3.227, 3.726, 14.331], [3.227, 3.726, 11.091], [-0.0, 1.86, 16.919], [-0.0, 1.882, 18.884], [1.595, 0.937, 19.536], [1.607, 0.935, 16.306], [0.0, 1.873, 22.156], [0.0, 1.862, 24.132], [1.62, 0.922, 24.745], [1.608, 0.932, 21.514], [-1.613, 4.666, 16.935], [-1.606, 4.66, 18.913], [-0.0, 3.729, 19.531], [-0.0, 3.72, 16.32], [-1.61, 4.654, 22.141], [-1.615, 4.65, 24.115], [-0.0, 3.732, 24.755], [0.0, 3.726, 21.495], [3.227, 1.85, 16.936], [3.227, 1.863, 18.915], [4.859, 0.937, 19.536], [4.847, 0.935, 16.306], [3.227, 1.861, 22.134], [3.227, 1.857, 24.11], [4.834, 0.922, 24.745], [4.847, 0.932, 21.514], [1.613, 4.666, 16.935], [1.606, 4.66, 18.913], [3.227, 3.738, 19.53], [3.227, 3.722, 16.31], [1.61, 4.654, 22.141], [1.615, 4.65, 24.115], [3.227, 3.716, 24.747], [3.227, 3.726, 21.51], [-0.0, 1.86, 27.331], [-0.0, 1.882, 29.296], [1.595, 0.937, 29.948], [1.607, 0.935, 26.719], [-1.613, 4.666, 27.347], [-1.606, 4.66, 29.325], [-0.0, 3.729, 29.943], [-0.0, 3.72, 26.732], [3.227, 1.85, 27.348], [3.227, 1.863, 29.328], [4.859, 0.937, 29.948], [4.847, 0.935, 26.719], [1.613, 4.666, 27.347], [1.606, 4.66, 29.325], [3.227, 3.738, 29.942], [3.227, 3.722, 26.722]]}, "superlattice_after_relaxing": {"cell_A": [[6.454, 0.0, 0.0], [-3.227, 5.589, 0.0], [0.0, 0.0, 31.262]], "symbols": ["Zn", "O", "Zn", "O", "Zn", "O", "Zn", "O", "Zn", "O", "Zn", "O", "Zn", "O", "Zn", "O", "Zn", "O", "Zn", "O", "Zn", "O", "Zn", "O", "Zn", "O", "Zn", "O", "Zn", "O", "Zn", "O", "Zn", "O", "Zn", "O", "Zn", "O", "Zn", "O", "Zn", "O", "Zn", "O", "Zn", "O", "Zn", "O", "Mg", "O", "Zn", "O", "Zn", "O", "Zn", "O", "Zn", "O", "Mg", "O", "Zn", "O", "Zn", "O", "Zn", "O", "Zn", "O", "Zn", "O", "Zn", "O", "Zn", "O", "Zn", "O", "Zn", "O", "Zn", "O", "Mg", "O", "Zn", "O", "Zn", "O", "Mg", "O", "Zn", "O", "Zn", "O", "Zn", "O", "Zn", "O"], "positions_A": [[0.0, 1.873, 1.295], [-0.0, 1.865, 3.269], [1.614, 0.932, 3.897], [1.611, 0.935, 0.661], [0.0, 1.862, 6.504], [-0.0, 1.861, 8.481], [1.613, 0.93, 9.114], [1.614, 0.931, 5.873], [-0.0, 1.862, 11.73], [-0.0, 1.866, 13.712], [1.619, 0.929, 14.333], [1.612, 0.93, 11.092], [-1.609, 4.658, 1.291], [-1.613, 4.658, 3.267], [-0.0, 3.728, 3.898], [0.0, 3.729, 0.643], [-1.614, 4.657, 6.505], [-1.613, 4.656, 8.482], [-0.0, 3.724, 9.114], [0.0, 3.725, 5.875], [-1.613, 4.655, 11.722], [-1.614, 4.656, 13.7], [-0.0, 3.733, 14.342], [-0.0, 3.723, 11.092], [3.227, 1.866, 1.287], [3.227, 1.864, 3.264], [4.84, 0.932, 3.897], [4.843, 0.935, 0.661], [3.227, 1.862, 6.505], [3.227, 1.861, 8.482], [4.841, 0.93, 9.114], [4.84, 0.931, 5.873], [3.227, 1.862, 11.72], [3.227, 1.864, 13.697], [4.834, 0.929, 14.333], [4.842, 0.93, 11.092], [1.609, 4.658, 1.291], [1.613, 4.658, 3.267], [3.227, 3.727, 3.896], [3.227, 3.73, 0.66], [1.614, 4.657, 6.505], [1.613, 4.656, 8.482], [3.227, 3.724, 9.112], [3.227, 3.725, 5.873], [1.613, 4.655, 11.722], [1.613, 4.656, 13.7], [3.227, 3.726, 14.334], [3.227, 3.725, 11.089], [-0.0, 1.861, 16.928], [-0.0, 1.892, 18.887], [1.595, 0.942, 19.535], [1.603, 0.941, 16.308], [0.0, 1.873, 22.161], [0.0, 1.859, 24.137], [1.62, 0.917, 24.748], [1.607, 0.932, 21.514], [-1.61, 4.669, 16.935], [-1.601, 4.663, 18.915], [-0.0, 3.734, 19.537], [-0.0, 3.716, 16.321], [-1.61, 4.653, 22.141], [-1.613, 4.646, 24.117], [0.0, 3.727, 24.763], [0.0, 3.725, 21.496], [3.227, 1.854, 16.934], [3.227, 1.868, 18.914], [4.859, 0.942, 19.535], [4.851, 0.941, 16.308], [3.227, 1.86, 22.132], [3.227, 1.852, 24.11], [4.834, 0.917, 24.747], [4.848, 0.932, 21.514], [1.61, 4.669, 16.935], [1.601, 4.663, 18.914], [3.227, 3.743, 19.527], [3.227, 3.727, 16.311], [1.61, 4.654, 22.141], [1.613, 4.646, 24.117], [3.227, 3.712, 24.747], [3.227, 3.726, 21.508], [0.0, 1.853, 27.341], [0.0, 1.887, 29.3], [1.597, 0.938, 29.946], [1.603, 0.933, 26.723], [-1.612, 4.662, 27.349], [-1.602, 4.658, 29.328], [0.0, 3.73, 29.947], [0.0, 3.71, 26.74], [3.227, 1.848, 27.347], [3.227, 1.866, 29.324], [4.857, 0.938, 29.946], [4.851, 0.933, 26.723], [1.612, 4.662, 27.349], [1.602, 4.658, 29.327], [3.227, 3.739, 29.942], [3.227, 3.72, 26.722]]}, "run_times": ["r²SCAN+rVV10 relaxation of a strained layer in VASP, 2 runs (4 to 32 atoms): 173 to 1,976 s each on 16 vCPUs (AMD EPYC).", "r²SCAN and HSE06 levels of a strained layer in VASP, 2 runs (4 to 32 atoms): 288 to 5,667 s each on 16 vCPUs (AMD EPYC, Intel Xeon).", "r²SCAN levels of a strained layer, without and with spin–orbit coupling, in VASP, 2 runs (4 to 32 atoms): 72 to 805 s each on 16 vCPUs (AMD EPYC).", "r²SCAN relaxation of the superlattice in VASP, 2 runs (96 atoms): 1,177 to 1,930 s each on 60 vCPUs (AMD EPYC)."]}